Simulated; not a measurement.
{"material": "amorphous Si₇₇C₁₅H₈ at 2.190 g/cm³", "nominal_atomic_percent": {"C": 15.0, "H": 8.0, "Si": 77.0}, "how_its_cells_were_made": "Learned potentials (NEPs) cooled 6 melts of about 106 atoms (starting temperature 2900 to 3400 K) at 6.8 to 430 K/ps, at the stated density. Of several coolings of each, the amorphous one of lowest energy was annealed by the learned potential PET-MAD. The amorphous ones were 1 from NEP89 and 5 from the NEP fitted to PBEsol. VASP, in r²SCAN+rVV10 without spin, then relaxed each glass's atoms at 0 K. Springs hindered gas molecules from forming while it was hot. The density is an input. So fast a quench leaves far more dangling bonds than a real film has, and the composition may really crystallise or unmix.", "cell": "Number 2 of 6. One cell's values scatter about the glass's.", "atoms_in_the_cell": {"C": 16, "H": 8, "Si": 81}, "structure": {"method": "A learned potential's quench, last relaxed in r²SCAN+rVV10 by our DFT code.", "cubic_cell_side_angstrom": 12.335, "positions_angstrom": {"C": [[6.5, 6.03, 0.98], [7.36, 7.16, 10.31], [4.38, 6.62, 10.94], [5.46, 8.45, 0.71], [1.94, 4.99, 11.23], [3.44, 6.02, 1.55], [7.13, 2.63, 0.73], [2.82, 2.96, 2.1], [5.51, 4.21, 3.06], [6.17, 5.01, 6.16], [2.72, 5.09, 4.47], [4.57, 0.81, 0.49], [2.14, 2.08, 11.46], [8.02, 6.33, 3.71], [4.65, 3.88, 12.25], [5.18, 7.12, 3.81]], "H": [[0.81, 10.24, 0.27], [10.22, 10.38, 1.3], [7.95, 8.37, 1.69], [8.29, 1.86, 10.57], [10.16, 8.97, 2.47], [12.12, 8.48, 1.07], [0.15, 3.64, 2.81], [1.53, 8.15, 2.5]], "Si": [[1.05, 0.67, 10.71], [0.12, 0.69, 1.68], [7.37, 11.58, 2.15], [0.05, 5.84, 6.95], [0.03, 10.91, 6.68], [3.49, 4.64, 2.75], [3.33, 1.88, 3.59], [1.34, 11.64, 0.2], [6.28, 1.96, 7.7], [8.03, 6.64, 1.82], [5.69, 3.97, 10.61], [0.95, 2.9, 1.77], [6.97, 2.18, 11.18], [10.38, 1.07, 0.58], [0.94, 3.52, 11.8], [4.93, 10.88, 4.65], [4.39, 10.15, 6.81], [0.64, 11.91, 3.72], [6.32, 10.08, 8.34], [0.02, 9.76, 4.6], [5.19, 0.71, 10.97], [10.53, 8.44, 3.81], [1.0, 5.95, 4.71], [0.43, 3.91, 8.29], [8.88, 7.37, 7.13], [6.11, 8.79, 4.06], [11.52, 6.28, 3.19], [9.54, 5.21, 4.08], [2.93, 3.38, 5.46], [6.16, 1.14, 1.44], [8.36, 7.96, 4.79], [1.24, 2.18, 6.91], [5.27, 3.28, 6.08], [3.53, 5.4, 12.18], [11.04, 1.19, 10.65], [2.49, 4.3, 9.51], [7.88, 0.79, 6.25], [5.43, 6.31, 7.41], [4.94, 6.96, 1.87], [4.47, 5.5, 9.38], [3.34, 2.02, 9.92], [4.39, 9.68, 12.11], [3.54, 11.61, 1.0], [8.34, 11.32, 7.66], [7.66, 5.23, 10.08], [2.07, 0.63, 8.55], [6.05, 7.09, 11.74], [7.44, 4.08, 7.65], [1.07, 6.67, 11.2], [3.74, 7.84, 6.86], [6.03, 4.2, 1.19], [6.95, 7.72, 8.52], [8.93, 8.14, 10.78], [8.34, 10.52, 11.14], [12.0, 7.01, 0.87], [10.12, 5.52, 6.37], [6.63, 9.33, 1.87], [12.12, 0.74, 5.67], [3.5, 6.93, 4.7], [8.99, 2.92, 1.1], [5.64, 2.41, 3.78], [8.96, 3.02, 3.55], [5.95, 10.79, 10.6], [9.25, 11.4, 0.8], [2.24, 10.78, 7.74], [0.22, 7.3, 8.9], [3.07, 11.85, 3.38], [9.61, 11.89, 9.63], [10.52, 10.41, 8.08], [1.65, 8.15, 3.99], [10.36, 8.22, 8.81], [2.24, 8.55, 8.64], [3.09, 8.05, 10.85], [11.36, 3.5, 10.32], [9.91, 1.85, 5.52], [6.3, 5.59, 4.23], [6.7, 0.17, 4.27], [9.8, 6.71, 0.17], [9.7, 3.46, 7.29], [9.52, 4.57, 11.51], [3.53, 2.39, 0.42]]}}, "density": {"method": "It's an input.", "g_per_cm3": 2.19}, "pressure": {"method": "The static pressure at that density, in r²SCAN+rVV10 by our DFT code.", "known_error": "It was within 1.5 GPa of VASP's in 19 films. It depends on the quench, and isn't a prediction of a deposited film's stress.", "gpa": -4.5}, "thermal_conductivity": {"method": "Calculated by the harmonic theory of Allen and Feldman, in r²SCAN+rVV10 without spin, by our plane-wave PAW DFT code. That relaxed the cell's atoms again at its volume, to 0.003 eV/Å, and found its force constants by perturbation theory, at 500 eV and the k-point (¼, ¼, ¼). They were interpolated to 4×4×4 wavevectors. The long-ranged forces of the Born charges are left out in this cell, where the filled and empty levels at that k-point, which may be a defect's, lie within 0.5 eV, and the levels there are smeared by 0.05 eV. A mode's diffusivity sums its couplings to the others by the heat flux, and we gave that sum's delta function a Gaussian's standard deviation of 1.2 meV, which is four spacings of the lower half of the modes. The modes have Bose–Einstein statistics, and the structure is frozen at every temperature. Anharmonicity, the long free paths of sound waves, any electrons' heat and a film's interfaces are left out.", "known_error": "It failed its check, and can read far too low. For 17 films of silicon nitride, silicon and carbon at room temperature, it gave a median 0.7 of the measured value, and 0.4 to 1.0 for eight in ten. It told them apart no better than one constant does. Hydrogenated silicon came out at a third of the measured value, and a bulk diamond-like carbon at under a tenth. Three carbon films read 0.8 to 1.5 at room temperature, and 0.4 to 0.9 at 100 K.", "cautions": ["Some of these results are doubtful; see the notes after them."], "at_300_k_w_per_m_k": 0.656, "along_x_y_and_z_at_300_k_w_per_m_k": [0.683, 0.635, 0.65], "by_temperature_w_per_m_k": {"100 K": 0.369, "150 K": 0.501, "200 K": 0.579, "250 K": 0.626, "300 K": 0.656, "400 K": 0.689, "500 K": 0.706, "600 K": 0.716}, "notes_on_the_results": {"cautions": ["In this cell, halving or doubling the Gaussian changes the value at 100 K by 15%."]}}, "run_times": ["r²SCAN+rVV10 relaxation, perturbation theory and Allen–Feldman sums in our DFT code (105 atoms): 1,938 s on 16 vCPUs (AMD EPYC)."]}